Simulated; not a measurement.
{"formula": "Rb2LiAsO4", "space_group": "Cmc2_1", "property": "second-order optical susceptibility", "method": {"name": "r²SCAN perturbation theory to third order, for the electrons at low frequency with the ions held", "program": "The DFT code, with our own scripts for the figures over directions", "known_error": "In our tests on 17 crystals with gaps over 1.5 eV in r²SCAN, a main entry was typically 15% from the one measured with infrared light and at worst 3 times it, in NaNO₂, and small entries were far rougher."}, "notes": ["The response has local fields but no excitons, and keeps r²SCAN's own gap, which is about 4.6 eV on its k-mesh, though a mesh can miss the band edges.", "d is half of χ⁽²⁾, in Voigt's notation with x, y and z along a, b and c. Symmetry, and Kleinman's at low frequency, gives the entries that aren't listed, and all change sign in the inverted crystal.", "A powder's d is Kurtz and Perry's root mean square over orientations, which ignores phase matching. The largest d is a size, without its sign.", "Miller's ratio is the powder's d over the cube of the mean linear susceptibility.", "The remaining notes are on the crystal's structure and ground state.", "The gap in r²SCAN is typically 20 to 30% too narrow, by our tests."], "values": {"powder_d_pm_per_V": 0.75, "largest_d_with_pump_and_harmonic_polarised_alike_pm_per_V": 1.12, "light_polarised_for_that_d": "at θ = 59° from z and φ = 0° from x", "d_pm_per_V": {"d31": 1.09, "d33": -0.87, "d32": -0.34}, "refractive_indices_for_light_polarised": {"along a": 1.598, "along b": 1.596, "along c": 1.602}, "miller_ratio_pm_per_V": 0.198}, "structure": {"cell": {"a": 5.803, "b": 11.713, "c": 7.876}, "sites": [["Rb", "4a", 0, 0.0583, 0], ["Rb", "4a", 0, 0.3962, 0.1483], ["Li", "4a", 0, 0.2039, 0.4192], ["As", "4a", 0, 0.3103, 0.7055], ["O", "4a", 0, 0.1666, 0.6732], ["O", "4a", 0, 0.3665, 0.5062], ["O", "8b", 0.2373, 0.355, 0.8107]], "relaxed_in": "r²SCAN", "starting_structure": "a measured one from the Crystallography Open Database"}, "ground_state": {"method": "r²SCAN", "program": "dft", "energy_above_hull_meV_per_atom": 0, "magnetic_order": "none"}, "run_times": {"this_property": ["r²SCAN DFPT Raman tensors and χ⁽²⁾ with their ground state (16 atoms, 18 k-points, 48-point k-mesh for the density and further k-points of its own for the field's response): 2.1 min on 16 vCPUs (Intel Xeon)."]}}